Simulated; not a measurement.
{"formula": "LaSc3(BO3)4", "space_group": "R32", "property": "refractive index and optical absorption", "method": {"name": "r²SCAN by independent particles, moved to HSE06's gap, without excitons, local fields, phonons or spin–orbit coupling", "program": "dft", "known_error": "In our tests on 54 crystals with direct gaps over 1.2 eV, it missed the refractive index measured below the gap by 3% on average, while Abbe numbers were about a quarter too high, and absorption near the edge was often only half the measured."}, "notes": ["r²SCAN misplaces the f levels of La, so the transitions from or to them are unreliable.", "The onsets share the error of HSE06's gap. In our tests on 19 crystals other than halides to which it gave over 6 eV, HSE06 missed the measured gap, mostly an edge of absorption, by 0.65 eV on average, and was usually too narrow.", "The remaining notes are on the crystal's structure and ground state.", "The gap in r²SCAN is typically 20 to 30% too narrow, by our tests."], "structure": {"cell": {"a": 9.836, "c": 7.97}, "sites": [["La", "3a", 0, 0, 0], ["Sc", "9d", 0.4513, 0, 0], ["B", "3b", 0, 0, 0.5], ["B", "9e", 0.5508, 0, 0.5], ["O", "9e", 0.1403, 0, 0.5], ["O", "9e", 0.4106, 0, 0.5], ["O", "18f", 0.0207, 0.8075, 0.1824]], "relaxed_in": "r²SCAN", "starting_structure": "a calculated one from the Materials Project"}, "values": {"refractive_index_at_long_wavelengths": 1.79, "electronic_permittivity": 3.21, "refractive_index_at_589_nm": 1.81, "refractive_index_at_589_nm_by_polarisation": {"across c": 1.83, "along c": 1.77}, "birefringence_at_long_wavelengths": 0.06, "birefringence_at_589_nm": 0.063, "abbe_number": 55, "onset_of_direct_absorption_at_1_per_μm_eV": 6.67, "onset_above_band_gap_eV": 0.3, "onset_of_direct_absorption_at_10_per_μm_eV": 7.05, "direct_absorption_at_589_nm_per_μm": 0, "efficiency_of_an_ideal_solar_cell_0.5_μm_thick_by_direct_absorption_percent": 0.0}, "measured": ["Measured on LaSc3(BO3)4 (phase not stated): refractive index 1.828 (single crystal, at 1000 nm, along z).", "Measured on LaSc3(BO3)4 (phase not stated): refractive index 1.8272 (single crystal, at 1000 nm, along y).", "Measured on LaSc3(BO3)4 (phase not stated): refractive index 1.828 (single crystal, at 1000 nm, along x)."], "ground_state": {"method": "r²SCAN", "program": "dft", "energy_above_hull_meV_per_atom": 0, "magnetic_order": "none"}, "notes_on_the_results": {"notes": ["Every transition is moved up by 1.59 eV, which makes the least direct gap 6.48 eV, as in HSE06. The band gap in HSE06 is 6.38 eV, and without phonons nothing is absorbed between the two.", "The transition across r²SCAN's least direct gap, at Γ, is weak: its Kane energy 2|p|²/m is 0.02 eV, as a mean over polarisations (0.00 across c and 0.07 along c). The first transition at that point whose mean Kane energy is 1 eV or more lies 1.30 eV higher.", "Some polarisation reaches 1 per μm at 6.66 eV, and at 6.86 eV all of them do, a spread of 0.20 eV. By axis, it is first reached at 6.66 eV across c and 6.86 eV along c.", "Up to 13 eV, the mean ε₂, smoothed, has peaks of 4.0 at 8.3 eV and 4.6 at 10.5 eV."]}, "run_times": {"this_property": ["HSE06 single point with band energies (20 atoms, 3×3×3 k-mesh, bands at 2 k-points): 27 s on 16 vCPUs (AMD EPYC).", "r²SCAN single point with independent-particle optics, 2 runs (20 atoms, 100 k-points): 32 s (1 k-point for the optics, 62 empty bands) and 5.7 min (80 empty bands) on 4 vCPUs (Intel Xeon).", "Together these used 32 vCPU-minutes."]}}